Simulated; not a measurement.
{"formula": "CaMgGeCl6", "space_group": "P4_2nm", "property": "refractive index and optical absorption", "method": {"name": "r²SCAN+rVV10 by independent particles, moved to HSE06's gap, without excitons, local fields, phonons or spin–orbit coupling", "program": "dft", "known_error": "In our tests on 54 crystals with direct gaps over 1.2 eV, it missed the refractive index measured below the gap by 3% on average, while Abbe numbers were about a quarter too high, and absorption near the edge was often only half the measured."}, "notes": ["The onsets rest on HSE06's gap, which is too narrow in such halides, and leave out excitons, which lower a real edge and so take back part of that error. In our tests on five, that gap lay from 1.5 eV under the measured edge of absorption to 0.3 above it.", "The remaining notes are on the crystal's structure and ground state.", "The gap of a halide in r²SCAN+rVV10 is typically 25 to 35% too narrow, by our tests."], "structure": {"cell": {"a": 6.178, "c": 11.832}, "sites": [["Ca", "2a", 0, 0, 0], ["Mg", "2a", 0, 0, 0.3336], ["Ge", "2a", 0, 0, 0.6671], ["Cl", "4c", 0.1894, 0.1894, 0.492], ["Cl", "4c", 0.1951, 0.1951, 0.1787], ["Cl", "4c", 0.2103, 0.2103, 0.8315]], "relaxed_in": "r²SCAN+rVV10", "starting_structure": "a calculated one from the Alexandria database"}, "values": {"refractive_index_at_long_wavelengths": 1.89, "electronic_permittivity": 3.55, "refractive_index_at_589_nm": 1.94, "refractive_index_at_589_nm_by_polarisation": {"across c": 1.93, "along c": 1.96}, "birefringence_at_long_wavelengths": 0.035, "birefringence_at_589_nm": 0.035, "abbe_number": 24, "onset_of_direct_absorption_at_1_per_μm_eV": 4.78, "onset_above_band_gap_eV": 0.03, "onset_of_direct_absorption_at_10_per_μm_eV": 4.78, "direct_absorption_at_589_nm_per_μm": 0, "efficiency_of_an_ideal_solar_cell_0.5_μm_thick_by_direct_absorption_percent": 0.0}, "ground_state": {"method": "r²SCAN+rVV10", "program": "dft", "energy_above_hull_meV_per_atom": 54, "magnetic_order": "none"}, "notes_on_the_results": {"notes": ["Every transition is moved up by 0.65 eV, which makes the least direct gap 4.78 eV, as in HSE06. The band gap in HSE06 is 4.75 eV, and without phonons nothing is absorbed between the two.", "The transition across r²SCAN+rVV10's least direct gap, at R, is allowed: its Kane energy 2|p|²/m is 2.90 eV, as a mean over polarisations (4.3 across c and 0.13 along c). Several states lie at each end, and the Kane energy is summed over those at one end.", "The polarisations' onsets lie close together: their spread, from where one reaches 1 per μm to where all do, is 0.01 eV.", "Up to 12 eV, the mean ε₂, smoothed by 0.1 eV, has peaks of 2.7 at 4.9 eV, 6.2 at 5.4 eV, 5.6 at 7.2 eV and 3.3 at 8.2 eV."]}, "run_times": {"this_property": ["HSE06 single point with band energies (18 atoms, 18 k-points, bands at 6 k-points): 33 s on 16 vCPUs (Intel Xeon).", "r²SCAN+rVV10 single point with independent-particle optics (18 atoms, 75 k-points, 169 bands, k·p interpolation between the k-points): 99 s on 4 vCPUs (Intel Xeon).", "r²SCAN+rVV10 single point with independent-particle optics (18 atoms, 75 k-points, 1 k-point for the optics, 52 empty bands): 61 s on 4 vCPUs (Intel Xeon).", "Together these used 19 vCPU-minutes."]}}